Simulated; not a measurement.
{"formula": "C9H5BrO2", "space_group": "P2_1", "property": "relaxed structure and formation energy", "method": {"name": "r²SCAN+rVV10", "program": "dft", "known_error": "On molecular and organic crystals with hydrogen in our tests, none with a Hubbard U, it put 14 formation energies 0.1 eV per atom below their measured enthalpies, and made volumes 5% too small, on average. Its competing phases and elements may have used any of our builds. Put on one zero, their energies agreed within 0.13 meV per atom in nine of ten, but about one magnetic run in fifty ended in another state."}, "notes": ["The hull is built from a list of measured and predicted phases of these elements, in the same method. Most of those were relaxed by a learned potential and then loosely by DFT, which in a few left the potential's cell as it was.", "The formation energy leaves out zero-point energy, which matters with so much hydrogen.", "The cohesive energy is relative to free atoms, and not to free molecules.", "An organic compound can lie far above the hull and still keep, since its bonds change only over high barriers.", "The groups are judged by their atoms' distances, and leave out bonds to metals.", "A label such as C1 counts that element's sites, in the structure's order.", "The formation energy is relative to graphite, H₂ molecules, O₂ molecules and solid Br₂.", "Our list of phases has no other structure of this formula, so none was compared.", "In a crystal of molecules, the gap in r²SCAN+rVV10 was typically 35 to 45% narrower than by G₀W₀ in our tests."], "values": {"formation_energy_eV_per_atom": -0.144, "energy_above_hull_meV_per_atom": 294, "cohesive_energy_eV_per_atom": 5.34, "band_gap_eV": 3.09, "gap_is_direct": false, "least_direct_gap_eV": 3.23, "density_g_per_cm3": 2.05, "volume_Å3_per_atom": 10.73, "magnetic_order": "none", "covalent_groups_of_non_metals_per_formula_unit": {"C9H5BrO2": 1}, "dimensions_of_bonding": 0, "is_polar": true, "nearest_neighbours_Å": {"C–H": 1.08, "C–O": 1.24, "C–C": 1.35, "C–Br": 1.9}, "neighbours": {"C1, C2, C6 and C8": "1 H at 1.08 Å and 2 C at 1.35 to 1.44 Å (C–C–C 119 to 121°)", "C3 and C9": "1 O at 1.24 to 1.36 Å and 2 C at 1.39 to 1.47 Å", "C4": "1 H at 1.08 Å, 1 O at 1.34 Å and 1 C at 1.35 Å (O–C–C 124°)", "C5": "2 C at 1.38 and 1.40 Å (122° apart) and 1 Br at 1.90 Å", "C7": "3 C (2 at 1.40 and 1 at 1.47 Å)", "H1, H2, H3, H4 and H5": "1 C at 1.08 Å", "O1": "2 C at 1.34 and 1.36 Å (118° apart)", "O2": "1 C at 1.24 Å", "Br": "1 C at 1.90 Å"}, "lowest_mixture_of_other_formulas": [{"formula": "C", "share_of_atoms": 0.529}, {"formula": "(H3O)Br·2H2O", "space_group": "Cc", "share_of_atoms": 0.324, "formation_energy_eV_per_atom": -0.978, "structure_is_from": "the Materials Project"}, {"formula": "(H3O)Br", "space_group": "R3m", "share_of_atoms": 0.147, "formation_energy_eV_per_atom": -0.827, "structure_is_from": "the Materials Project"}], "energy_above_that_mixture_meV_per_atom": 294}, "measured": ["Measured at 193 K: a = 3.922 Å, b = 5.723 Å, c = 17.208 Å and β = 95.45° (Zeitschrift für Kristallographie - New Crystal Structures 220, 371, 2005; COD 8101794). The relaxed volume is 5.2% smaller. In the measured cell, the relaxed fractional coordinates put every atom but H within 0.09 Å of its measured place, and every H within 0.34 Å. A measured place of H is often rough, above all where it was found with X-rays, which hardly see H and put it too near the atom that it is bonded to.", "Measured: volume 11.31 Å³/atom (193 K, diffraction)."], "structure": {"cell": {"a": 3.82, "b": 5.594, "c": 17.143, "beta": 95.42}, "sites": [["C", "2a", 0.0574, 0, 0.1883], ["C", "2a", 0.1439, 0.1538, 0.1303], ["C", "2a", 0.1529, 0.058, 0.2663], ["C", "2a", 0.1529, 0.9431, 0.3966], ["C", "2a", 0.325, 0.3646, 0.151], ["C", "2a", 0.3346, 0.138, 0.4233], ["C", "2a", 0.3358, 0.2682, 0.2874], ["C", "2a", 0.4216, 0.424, 0.228], ["C", "2a", 0.442, 0.3189, 0.3706], ["H", "2a", 0.0832, 0.3356, 0.8264], ["H", "2a", 0.0626, 0.8018, 0.4328], ["H", "2a", 0.0717, 0.1107, 0.0693], ["H", "2a", 0.3986, 0.1546, 0.486], ["H", "2a", 0.4334, 0.0849, 0.7546], ["O", "2a", 0.0585, 0.8986, 0.3204], ["O", "2a", 0.3875, 0.9992, 0.6084], ["Br", "2a", 0.4459, 0.568, 0.0686]], "relaxed_in": "r²SCAN+rVV10", "before_relaxation": {"source": "a measured one from the Crystallography Open Database", "space_group": "P2_1", "cell": {"a": 3.922, "b": 5.723, "c": 17.208, "beta": 95.45}, "sites": [["C", "2a", 0.0514, 0, 0.185], ["C", "2a", 0.1435, 0.151, 0.1291], ["C", "2a", 0.148, 0.0544, 0.2638], ["C", "2a", 0.1483, 0.9362, 0.3938], ["C", "2a", 0.3203, 0.3549, 0.1505], ["C", "2a", 0.3239, 0.1213, 0.4209], ["C", "2a", 0.3289, 0.2553, 0.2861], ["C", "2a", 0.4125, 0.4105, 0.2276], ["C", "2a", 0.4309, 0.3026, 0.3691], ["H", "2a", 0.018, 0.3631, 0.823], ["H", "2a", 0.075, 0.8391, 0.423], ["H", "2a", 0.093, 0.1351, 0.071], ["H", "2a", 0.359, 0.1321, 0.483], ["H", "2a", 0.433, 0.0201, 0.753], ["O", "2a", 0.0525, 0.894, 0.3168], ["O", "2a", 0.4022, 0.978, 0.6089], ["Br", "2a", 0.444, 0.5576, 0.0699]]}}, "notes_on_the_results": {"notes": ["DFT reaches this structure both by itself and after a learned potential has taken the relaxation's first steps. No distortion of lower symmetry was looked for, except any that an order of spins or orbitals brings, so the crystal may be unstable against one.", "Its volume ends 5% smaller than in the measured structure from which it began. The calculation leaves out thermal and zero-point expansion.", "The strongest bonds, judged by their lengths, form separate C₉H₅O₂Br groups, and the shortest contact between those is H–O at 2.28 Å. Between atoms other than H it is C–O at 3.05 Å.", "No moments survive from a start with parallel spins.", "The band gap is indirect, from Γ to the zone-boundary point k = (0.5, 0.5, 0). The least direct gap lies at a point near k = (0.5, 0.43, 0). Here k is in the reciprocal axes of the conventional cell."]}, "run_times": {"relaxation_and_ground_state": ["The learned potential PET-MAD, first guess at the structure, which DFT may not use (34 atoms): 24 s on 4 vCPUs (AMD EPYC).", "r²SCAN+rVV10 single point, 2 runs (34 atoms, 24 k-points, spin-polarised): 8 to 10 s each on 16 vCPUs (AMD EPYC).", "r²SCAN+rVV10 relaxation, 5 runs (34 atoms): from 6 s (18 k-points, 4 steps) to 19 s (24 k-points, 13 steps) on 16 vCPUs (AMD EPYC), summing to 58 s.", "r²SCAN+rVV10 single point with band energies, 3 runs (34 atoms, 24 k-points): from 10 s (bands at 38 k-points) to 14 s (bands at 61 k-points) on 16 vCPUs, summing to 37 s.", "Together these used 32 vCPU-minutes."]}}